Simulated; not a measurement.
{"formula": "DyMnO3", "space_group": "P6_3cm", "property": "effective masses", "method": {"name": "r²SCAN+U without spin–orbit coupling or phonons, as the bare bands' conductivity masses, averaged over each edge's carriers at 300 K", "program": "Our DFT code and BoltzTraP2 26.3.1"}, "notes": ["A carrier's mass is the harmonic mean over directions.", "The distance to the next band is the least at one k-point, among the states within 0.1 eV of the edge.", "The masses are averaged over magnetic domains.", "A density-of-states mass is that of one band with both spins which would hold as many carriers.", "Real 4f levels, which are left out, can lie within the gap, and then take the place of a band edge.", "The moments are held in their order, which a real crystal may have lost at 300 K. Another order, even of nearly the same energy, can halve or double a heavy mass.", "These masses can depend strongly on the U, and with the same U two codes differed by a quarter in one of our tests. Real carriers in such a crystal may hop as small polarons, which are left out.", "The remaining notes are on the crystal's structure and ground state.", "Dy is calculated as trivalent, with its 4f electrons held in the core, so their moment and levels are left out. Its PAW file is pslibrary's, regenerated with an added f projector that was set by agreement with VASP.", "In our tests on oxides, the gap in r²SCAN with a U missed measured ones by 0.5 eV on average, and was about as often too wide as too narrow.", "r²SCAN+U can choose the wrong magnetic order, or give one to a crystal that really has none."], "caution": "Some of these results are doubtful; see the notes after them.", "structure": {"cell": {"a": 6.133, "c": 11.438}, "sites": [["Dy", "2a", 0, 0, 0], ["Dy", "4b", "1/3", "2/3", 0.0454], ["Mn", "6c", 0.3337, 0, 0.276], ["O", "2a", 0, 0, 0.2995], ["O", "4b", "1/3", "2/3", 0.2559], ["O", "6c", 0.3058, 0, 0.1127], ["O", "6c", 0.3602, 0, 0.439]], "relaxed_in": "r²SCAN+U (U = 1.7 eV on Mn)", "starting_structure": "a calculated one from the Materials Project"}, "values": {"electron_mass_mₑ": 1.0, "electron_masses_by_direction_mₑ": {"in the ab plane": 0.69, "along c": 11}, "electron_density_of_states_mass_mₑ": 0.99, "effective_density_of_conduction_states_at_300_K_per_cm3": 2.5e+19, "conduction_bottom_at": "Γ", "distance_to_the_next_conduction_band_of_its_spin_eV": 0.0, "distance_to_the_conduction_bottom_of_the_other_spin_eV": 0.61, "hole_mass_mₑ": 6.4, "hole_masses_by_direction_mₑ": {"in the ab plane": 4.8, "along c": 18}, "hole_density_of_states_mass_mₑ": 5.7, "effective_density_of_valence_states_at_300_K_per_cm3": 3.4e+20, "valence_top_at": "Γ", "distance_to_the_next_valence_band_of_its_spin_eV": 0.0, "distance_to_the_valence_top_of_the_other_spin_eV": 0.45}, "ground_state": {"method": "r²SCAN+U", "program": "our DFT code", "energy_above_hull_meV_per_atom": 0, "magnetic_order_without_4f_moments": "ferrimagnetic", "kind_of_order_is_decided_in_this_method": false}, "notes_on_the_results": {"notes": ["The gap of these bands, 1.31 eV, is well under HSE06's, 2.60, but HSE06 can overstate the gaps of such compounds, so either may be the nearer.", "The remaining notes are on the crystal's structure and ground state.", "The magnetic order is undecided, since the lowest states are too close to rank with confidence.", "The gap depends on the order: in r²SCAN+U and on the same k-points, another state, with opposed spins and no net moment, has a gap that is 0.06 eV wider."], "on_the_method": {"known_error": "We have no test on magnets or on bands as narrow as its holes', whose masses depend strongly on the functional and the U, and whose real carriers often hop as small polarons."}}, "run_times": {"this_property": ["Our DFT code, r²SCAN+U single point with band energies, 7 runs (30 atoms, 320 k-points, spin-polarised): from 82 s (bands at 34 k-points) to 3.9 min (bands at 160 k-points) on 16 vCPUs (AMD EPYC), summing to 20 min.", "BoltzTraP2, band interpolation and Boltzmann transport (30 atoms, 9 bands, 248 irreducible k-points): 6 s on 4 vCPUs (Intel Xeon).", "Together these used 5.4 vCPU-hours."]}}